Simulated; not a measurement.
{"material": "amorphous SiO₂/largely crystalline HfO₂ with an oxide layer of 75% Ti and 25% C", "family": "dipole layers between amorphous silica and largely crystalline hafnia", "design": {"dopant": "Ti", "codopant": "C", "share": 25}, "added_cations_1e14_per_cm2": {"C": 1.81, "Ti": 5.44}, "method": "Learned potentials made this structure. NEP89 quenched the two films, and PET-MAD relaxed them, and then, with every mass set to 25 u, melted the middle of the stack at 5000 K, held it at 3200 K for 4.5 ps, cooled it to 1400 K in 9 ps and then to 100 K, and relaxed it. r²SCAN at 500 eV (PAW, Γ point, dipole correction) then relaxed it for up to 12 steps, towards 0.12 eV/Å. Atoms tagged 0 stayed where the potentials put them, and those tagged 2 moved as one body. The undoped stacks' and crystalline oxides' values were calculated beforehand in the DFT code, with the same PAW files. A threshold shift is the vacuum step of a blank, which is the same stack with a layer of HfO₂, less this stack's. In trials with C alone, no chain of bonds joined the silica to the hafnia in 12 of 16 cells. The shift of such a cell is that of two separate faces with the oxide between them, and not of a bonded gate stack. About half of the carbon was free CO₂.", "check_against_measurements": "This method missed its check: for six elements, differences between mean shifts were 0.32 V off, where 0.25 was allowed and predicting no change gives 0.44. That supports a large change's direction, and not its size. The other quantities are unchecked. No measured shift was compared for C. Measured with Ti alone, in other stacks: about +0.25 V for 1 nm of its oxide (Maeng et al., Applied Physics Letters 96, 082905, 2010).", "limits": "There is no silicon channel, gate metal or fixed charge, and the layer was put at the interface by hand. The potentials have no explicit long-range electrostatics. PET-MAD's energies favour large dipoles more than r²SCAN's do, so it probably exaggerates differences between layers. The slab's free faces can set its gap. The melt's height is fixed by an assumed volume for each oxide, which the added thickness mostly repeats.", "note": "This is one small glass. Its step scatters from glass to glass by 0.6 to 1.2 V, depending on the layer, so only the mean of many is a prediction. A state's shares are as the DFT code divides it among the atoms, and another division would give other shares.", "zero_of_the_shifts": "The blank only adds HfO₂ to HfO₂, which should shift nothing, yet its vacuum step lies 0.26 ± 0.05 V from that of the stack with no layer, for an unknown cause. So the zero of these shifts is unsure by about that much, and those from the blank were mostly more negative than the measured ones. This layer's mean shift is negative from the blank and positive from the stack with no layer, so the calculation doesn't show which way it moves a threshold.", "threshold_shift_of_all_cells_V": {"mean": -0.143, "standard_error": 0.059, "cells": 124, "mean_from_the_stack_with_no_layer": 0.131}, "r2SCAN": {"vacuum_step_hafnia_less_silica_eV": -2.274, "slab_gap_eV": 0.437, "highest_filled_state_shares": {"O": 0.95, "Si": 0.05, "Hf": 0.0, "C": 0.0, "Ti": 0.0}, "lowest_empty_state_shares": {"O": 0.2, "Si": 0.0, "Hf": 0.04, "C": 0.0, "Ti": 0.76}, "threshold_shift_V": 0.754, "largest_force_left_eV_per_angstrom": 0.108, "dopants": {"C": {"effective_coordination_number": 2.5, "oxygen_bond_angstrom": 1.221, "share_of_its_oxygens_on_Si": 0.0, "share_of_its_oxygens_on_Hf": 0.4}, "Ti": {"effective_coordination_number": 4.5, "oxygen_bond_angstrom": 1.888, "share_of_its_oxygens_on_Si": 0.28, "share_of_its_oxygens_on_Hf": 0.68}}, "Si_O_Si_bridges": 42, "oxygens_on_one_Si": 11, "O_O_bonds": 0}, "structure_from_the_learned_potentials": {"cell_angstrom": [10.5, 10.5, 30.0], "elements": "O Si O Si O O O Si O O Si Si O O Si Si O Si O Si O O O O O O Si O O Si Si O Si O O O O O O O O O Si O Si Si Si Si O O O O O O O O Si Si O O O O Si Si O O Si O O O O Si O O Hf O Hf O O O O O O O Hf Hf O Hf O O O O O O O O O O O Hf O Hf O O O Hf Hf O Hf O Hf O O O O Hf O O O O O Hf Hf Hf O Hf O Hf O O O O O Hf Hf O Hf Hf Hf O Hf O Hf O O O O O O O O O C Ti C O O Ti O O Ti Ti O O O Ti Ti O", "tags": "100110101110011100010110001110011100100000011001011110001000101100111110121121111111111222122111222222212111222122212121222111112221211222211122111111111111111111111111", "positions_angstrom": [[10.2, 0.436, 13.2], [8.084, 5.656, 6.914], [2.458, 1.23, 8.11], [0.371, 1.589, 12.283], [4.165, 6.1, 10.219], [4.621, 7.228, 5.819], [2.302, 3.038, 10.2], [8.967, 0.831, 7.498], [4.12, 7.126, 12.474], [6.344, 8.378, 11.22], [2.792, 3.165, 11.732], [7.81, 8.662, 7.115], [7.625, 8.585, 8.748], [8.427, 7.119, 10.709], [3.165, 6.198, 11.478], [7.708, 8.5, 10.33], [8.011, 5.58, 8.542], [2.859, 3.557, 6.081], [8.404, 7.239, 6.587], [6.702, 4.509, 13.095], [5.014, 1.647, 7.556], [1.477, 3.941, 16.972], [9.824, 2.811, 12.293], [6.356, 9.006, 6.483], [0.539, 3.223, 8.278], [4.599, 8.04, 8.282], [5.743, 2.108, 11.583], [9.075, 4.686, 10.821], [6.398, 5.832, 12.176], [5.016, 5.669, 6.233], [3.93, 6.607, 8.708], [8.116, 10.003, 17.268], [1.245, 7.358, 9.537], [0.534, 5.346, 15.537], [9.648, 1.973, 6.549], [4.716, 5.544, 7.811], [0.67, 0.7, 10.929], [10.43, 6.488, 9.266], [6.643, 5.344, 6.149], [5.637, 10.237, 9.072], [2.336, 6.854, 8.466], [2.965, 3.714, 7.692], [6.07, 1.26, 8.703], [6.769, 3.196, 12.193], [5.81, 7.306, 12.33], [10.417, 3.417, 6.76], [4.815, 8.59, 6.753], [9.408, 9.584, 12.757], [9.85, 0.458, 8.792], [9.033, 9.606, 10.911], [4.991, 5.327, 20.723], [2.832, 4.76, 12.103], [1.859, 7.038, 11.029], [3.967, 4.629, 5.486], [7.546, 1.38, 8.056], [0.984, 8.976, 9.358], [6.551, 10.256, 17.009], [3.644, 0.997, 6.968], [3.87, 9.921, 6.538], [9.304, 4.615, 6.529], [4.242, 2.581, 11.925], [1.226, 3.705, 5.777], [8.992, 5.916, 9.793], [9.483, 4.394, 12.37], [8.76, 9.914, 6.71], [3.258, 1.998, 5.721], [10.475, 10.123, 9.959], [5.907, 7.978, 13.79], [5.998, 2.233, 10.002], [8.294, 4.67, 13.528], [10.417, 8.357, 12.691], [2.073, 2.758, 8.644], [9.62, 7.285, 14.936], [3.217, 9.11, 22.692], [8.702, 3.708, 19.102], [8.494, 7.795, 20.774], [1.464, 7.996, 22.978], [1.523, 7.454, 20.855], [1.501, 10.361, 20.79], [3.212, 10.176, 18.895], [5.953, 0.718, 12.365], [3.372, 7.749, 19.06], [0.094, 4.736, 19.665], [4.419, 6.716, 15.906], [3.225, 1.131, 20.398], [1.511, 3.498, 18.958], [6.827, 5.902, 15.836], [10.215, 0.083, 24.081], [8.464, 4.18, 24.507], [4.963, 4.18, 24.514], [4.694, 4.018, 17.115], [8.466, 1.374, 24.456], [1.467, 9.434, 24.504], [8.302, 10.498, 20.13], [7.993, 9.535, 13.428], [5.004, 10.435, 20.705], [10.214, 9.11, 22.691], [8.463, 9.432, 24.507], [4.964, 6.623, 24.457], [3.216, 5.33, 24.083], [10.212, 1.333, 22.496], [3.217, 0.079, 24.083], [1.462, 6.624, 24.45], [8.512, 2.412, 20.847], [1.461, 1.376, 24.453], [10.18, 0.985, 20.35], [10.071, 6.462, 20.421], [6.739, 2.967, 19.041], [6.715, 0.081, 24.083], [3.217, 3.86, 22.692], [8.463, 2.745, 22.981], [10.462, 10.081, 18.846], [6.711, 3.861, 22.693], [3.216, 1.333, 22.501], [4.965, 9.431, 24.51], [8.784, 5.869, 16.092], [6.709, 6.584, 22.501], [5.534, 4.349, 14.18], [6.712, 9.112, 22.691], [1.503, 2.435, 20.795], [10.214, 6.582, 22.496], [8.463, 7.996, 22.98], [6.713, 5.329, 24.085], [1.587, 8.939, 19.371], [4.927, 2.496, 20.818], [8.732, 8.923, 18.78], [8.192, 7.211, 17.469], [6.104, 10.096, 13.951], [1.467, 4.182, 24.506], [3.216, 6.584, 22.499], [4.968, 1.374, 24.459], [10.261, 2.324, 18.844], [8.466, 6.621, 24.451], [4.856, 3.938, 19.158], [6.623, 6.627, 20.332], [10.216, 3.858, 22.691], [4.965, 7.993, 22.982], [1.466, 2.744, 22.979], [10.216, 5.33, 24.08], [10.442, 7.632, 18.851], [6.684, 1.288, 20.281], [4.106, 9.608, 14.401], [4.964, 2.743, 22.983], [6.713, 1.335, 22.499], [2.629, 4.69, 15.229], [2.868, 5.03, 19.462], [5.917, 0.308, 18.441], [8.23, 5.354, 20.192], [3.795, 2.049, 15.033], [1.782, 2.292, 12.669], [6.562, 8.281, 19.065], [8.88, 4.316, 17.272], [2.955, 1.428, 15.538], [3.899, 7.877, 14.459], [1.538, 4.663, 15.918], [5.905, 5.843, 18.517], [4.922, 7.834, 20.888], [4.52, 4.862, 15.627], [2.15, 7.465, 14.268], [6.366, 0.583, 15.634], [4.842, 9.211, 19.357], [0.428, 6.951, 13.821], [3.298, 2.492, 18.875], [0.149, 5.397, 12.824], [5.748, 8.834, 16.732], [6.282, 7.061, 17.158], [3.434, 6.484, 20.467], [2.107, 0.826, 16.046]]}, "structure_after_r2SCAN": {"cell_angstrom": [10.5, 10.5, 30.0], "elements": "O Si O Si O O O Si O O Si Si O O Si Si O Si O Si O O O O O O Si O O Si Si O Si O O O O O O O O O Si O Si Si Si Si O O O O O O O O Si Si O O O O Si Si O O Si O O O O Si O O Hf O Hf O O O O O O O Hf Hf O Hf O O O O O O O O O O O Hf O Hf O O O Hf Hf O Hf O Hf O O O O Hf O O O O O Hf Hf Hf O Hf O Hf O O O O O Hf Hf O Hf Hf Hf O Hf O Hf O O O O O O O O O C Ti C O O Ti O O Ti Ti O O O Ti Ti O", "tags": "100110101110011100010110001110011100100000011001011110001000101100111110121121111111111222122111222222212111222122212121222111112221211222211122111111111111111111111111", "positions_angstrom": [[10.187, 0.531, 13.175], [8.084, 5.656, 6.914], [2.458, 1.23, 8.11], [0.443, 1.623, 12.248], [4.187, 6.104, 10.219], [4.621, 7.228, 5.819], [2.328, 3.037, 10.2], [8.967, 0.831, 7.498], [4.17, 7.096, 12.5], [6.324, 8.415, 11.256], [2.85, 3.188, 11.72], [7.81, 8.662, 7.115], [7.625, 8.585, 8.748], [8.413, 7.203, 10.695], [3.193, 6.214, 11.475], [7.657, 8.585, 10.32], [8.011, 5.58, 8.542], [2.859, 3.557, 6.081], [8.404, 7.239, 6.587], [6.81, 4.503, 13.069], [5.014, 1.647, 7.556], [1.74, 3.889, 16.882], [9.964, 2.898, 12.228], [6.356, 9.006, 6.483], [0.539, 3.223, 8.278], [4.599, 8.04, 8.282], [5.808, 2.17, 11.542], [9.025, 4.754, 10.828], [6.489, 5.856, 12.217], [5.016, 5.669, 6.233], [3.93, 6.607, 8.708], [8.387, 9.817, 17.124], [1.249, 7.362, 9.538], [0.694, 5.17, 15.393], [9.648, 1.973, 6.549], [4.716, 5.544, 7.811], [0.709, 0.708, 10.911], [10.43, 6.488, 9.266], [6.643, 5.344, 6.149], [5.637, 10.237, 9.072], [2.336, 6.854, 8.466], [2.965, 3.714, 7.692], [6.07, 1.26, 8.703], [6.9, 3.217, 12.14], [5.85, 7.31, 12.348], [10.417, 3.417, 6.76], [4.815, 8.59, 6.753], [9.434, 9.665, 12.701], [9.85, 0.458, 8.792], [9.038, 9.668, 10.913], [5.376, 5.163, 20.622], [2.826, 4.783, 12.092], [1.893, 7.074, 11.035], [3.967, 4.629, 5.486], [7.546, 1.38, 8.056], [0.984, 8.976, 9.358], [6.824, 10.157, 16.955], [3.644, 0.997, 6.968], [3.87, 9.921, 6.538], [9.304, 4.615, 6.529], [4.334, 2.697, 11.931], [1.226, 3.705, 5.777], [8.965, 5.983, 9.79], [9.564, 4.455, 12.318], [8.76, 9.914, 6.71], [3.258, 1.998, 5.721], [10.492, 10.138, 9.949], [5.966, 7.987, 13.806], [6.024, 2.288, 9.97], [8.406, 4.672, 13.559], [10.505, 8.485, 12.656], [2.073, 2.758, 8.644], [9.761, 7.218, 14.877], [3.604, 8.931, 22.566], [9.082, 3.567, 18.962], [8.892, 7.636, 20.659], [1.851, 7.817, 22.851], [1.895, 7.306, 20.718], [1.875, 10.191, 20.642], [3.593, 10.017, 18.768], [5.993, 0.787, 12.354], [3.752, 7.584, 18.941], [0.454, 4.569, 19.546], [4.563, 6.719, 15.883], [3.606, 0.961, 20.266], [1.885, 3.348, 18.827], [6.954, 5.816, 15.748], [10.602, -0.096, 23.954], [8.851, 4.002, 24.38], [5.35, 4.001, 24.388], [4.937, 3.968, 17.049], [8.853, 1.196, 24.329], [1.854, 9.256, 24.378], [8.679, 10.349, 19.986], [8.034, 9.534, 13.39], [5.375, 10.259, 20.584], [10.601, 8.932, 22.565], [8.85, 9.254, 24.38], [5.351, 6.444, 24.33], [3.603, 5.151, 23.956], [10.599, 1.154, 22.369], [3.604, -0.099, 23.957], [1.849, 6.445, 24.323], [8.901, 2.256, 20.713], [1.848, 1.197, 24.326], [10.557, 0.834, 20.204], [10.457, 6.311, 20.285], [7.104, 2.857, 18.953], [7.102, -0.098, 23.956], [3.604, 3.682, 22.565], [8.85, 2.566, 22.854], [10.824, 9.928, 18.705], [7.098, 3.682, 22.567], [3.603, 1.155, 22.374], [5.352, 9.252, 24.383], [8.944, 5.66, 15.855], [7.096, 6.405, 22.374], [5.655, 4.27, 14.15], [7.099, 8.933, 22.564], [1.874, 2.266, 20.662], [10.601, 6.404, 22.37], [8.85, 7.817, 22.854], [7.1, 5.15, 23.958], [1.954, 8.784, 19.222], [5.293, 2.328, 20.701], [9.091, 8.767, 18.63], [8.478, 7.04, 17.301], [6.151, 10.11, 13.889], [1.854, 4.003, 24.38], [3.603, 6.405, 22.372], [5.355, 1.195, 24.332], [10.635, 2.17, 18.694], [8.853, 6.443, 24.324], [5.223, 3.786, 19.057], [7.016, 6.472, 20.231], [10.603, 3.68, 22.565], [5.352, 7.814, 22.855], [1.853, 2.566, 22.853], [10.603, 5.151, 23.953], [10.799, 7.468, 18.706], [7.066, 1.148, 20.171], [4.202, 9.608, 14.479], [5.351, 2.564, 22.857], [7.1, 1.156, 22.372], [2.849, 4.702, 15.15], [3.224, 4.859, 19.4], [6.302, 0.261, 18.395], [8.609, 5.214, 20.043], [3.856, 1.895, 15.106], [1.877, 2.265, 12.656], [6.983, 8.149, 19.012], [9.112, 4.202, 17.134], [3.03, 1.287, 15.649], [3.979, 7.872, 14.49], [1.742, 4.596, 15.806], [6.231, 5.74, 18.433], [5.297, 7.668, 20.76], [4.727, 4.88, 15.6], [2.223, 7.502, 14.285], [6.56, 0.479, 15.599], [5.222, 9.05, 19.209], [0.531, 7.051, 13.698], [3.667, 2.329, 18.753], [0.197, 5.504, 12.722], [5.885, 8.779, 16.893], [6.589, 6.982, 17.117], [3.816, 6.327, 20.351], [2.188, 0.707, 16.2]]}, "run_times": ["melt and quench of 2 cells with the learned potential PET-MAD, 64 runs (168 atoms): 2,254 to 6,858 s each on 4 vCPUs (AMD EPYC, Intel Xeon).", "r²SCAN relaxation, 124 runs (168 atoms): 97 to 1,110 s each on 16 vCPUs (AMD EPYC, Intel Xeon).", "HSE06 single point, 4 runs (168 atoms): 434 to 783 s each on 16 vCPUs (AMD EPYC, Intel Xeon)."]}